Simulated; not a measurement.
{"formula": "Am5CmN6", "space_group": "C2/m", "property": "electric field gradients and quadrupole couplings", "method": {"name": "r²SCAN", "program": "dft", "known_error": "In our tests on 74 crystals, none a known magnet or with a U, 83 quadrupole couplings lay typically 10% from the measured ones, but small ones can be far off, and in four salts with nearly degenerate d orbitals Fe's Mössbauer splittings were mostly 1.6 to 3 times too large."}, "notes": ["The gradients are for atoms at rest. Vzz is the tensor's principal value of largest size. A coupling is the size of eQVzz/h, for the isotope's tabulated quadrupole moment Q (Stone, IAEA, INDC(NDS)-0833, 2021). A site's number counts its element's sites in the structure's order.", "Spin–orbit coupling is left out, which can move the gradients at and beside Am and Cm. In our tests it moved some heavy elements' by next to nothing, and Bi's in Bi₂Se₃ by over half.", "The gradients are those of the magnetic state, whose order, uneven filling of the orbitals or slight distortion can give a site a gradient or an asymmetry that the structure's symmetry forbids. Where it makes a site's atoms differ, the largest is given. An NQR line leaves out the hyperfine field of that order, which would split it.", "The remaining notes are on the crystal's structure and ground state.", "Nearly all the compounds of Am and Cm from which the hull is built are copies of like elements' compounds, so a missing competing phase is likelier than usual.", "A partly filled 5f shell has several states in r²SCAN, and a calculation can end in one that is up to 0.1 eV per atom above the lowest, with another gap and another ranking of the magnetic orders. In our tests, r²SCAN's volumes for metals with moments on americium ran from 4 to 15% too large. In our tests against measurement, r²SCAN bound trivalent americium too weakly, by about 0.8 eV for each Am atom, and tetravalent by 0.4. So it can make americium divalent where it really isn't.", "The ground state's moments on americium are the spins alone, without the orbital moments that spin–orbit coupling brings. In trivalent americium, the usual kind, the orbital moment cancels the spin, so americium may really have no moment.", "DFT can miss strong correlation in the 5f bands of americium, so the real states at the Fermi level may be quite different.", "r²SCAN can give a metal moments that are too large, or that the real one lacks, and can choose the wrong order."], "caution": "The crystal's structure or ground state is in some doubt; see the notes after the results.", "values": {"sites": {"Am1": {"Vzz_1e21_V_per_m2": null}, "Am2": {"Vzz_1e21_V_per_m2": null}, "Am3": {"Vzz_1e21_V_per_m2": null}, "Cm": {"Vzz_1e21_V_per_m2": null}, "N1": {"Vzz_1e21_V_per_m2": 0.19, "asymmetry": 0.23, "Vzz_axis": "along its bonds to Am and Cm", "isotope": "14N", "quadrupole_coupling_size_MHz": 0.092, "highest_NQR_line_MHz": 0.074}, "N2": {"Vzz_1e21_V_per_m2": 0.18, "asymmetry": 0.1, "Vzz_axis": "along its bonds to Am and Cm", "isotope": "14N", "quadrupole_coupling_size_MHz": 0.09, "highest_NQR_line_MHz": 0.069}}}, "structure": {"cell": {"a": 6.132, "b": 10.617, "c": 6.131, "beta": 109.48}, "sites": [["Am", "2a", 0, 0, 0], ["Am", "4g", 0, 0.3328, 0], ["Am", "4h", 0, 0.1666, 0.5], ["Cm", "2d", 0, 0.5, 0.5], ["N", "4i", 0.2491, 0, 0.7519], ["N", "8j", 0.2489, 0.1679, 0.2491]], "relaxed_in": "r²SCAN", "starting_structure": "a guess, made by putting other elements into another crystal's structure, with its cell estimated from like compounds, by learned potentials and a fit to DFT's volumes"}, "ground_state": {"method": "r²SCAN", "program": "dft", "energy_above_hull_meV_per_atom": 0, "magnetic_order": "ferromagnetic"}, "notes_on_the_results": {"notes": ["In 10²¹ V/m², Vzz comes out as +3.51 (asymmetry 0.51) at Am1, +2.27 (asymmetry 0.45) at Am2, −2.12 (asymmetry 0.50) at Am3 and +0.65 (asymmetry 0.67) at Cm. That isn't given as a value, since the f shell may be partly filled, and this calculation can't be relied on for which of its orbitals are filled.", "By Löwdin's projections, N1's p orbital along the axis of Vzz holds 1.33 electrons, and the two across it 1.34 each on average; N2's p orbital along the axis of Vzz holds 1.33 electrons, and the two across it 1.33 each on average. These counts move charge from anions to cations, so they compare only between sites with like neighbours, and to about 0.03 electron. In our tests an imbalance of under 0.2 electron followed the gradient poorly.", "The remaining notes are on the crystal's structure and ground state.", "Spin–orbit coupling takes the ground state's density of states at the Fermi level from 0.83 to 1.14 per eV per atom. So large a change may come from a sharp peak, and is then unreliable."]}, "run_times": {"this_property": ["r²SCAN single point with electric field gradients, 2 runs (12 atoms, spin-polarised): 2.9 min (8×8×8 k-mesh) and 5.8 min (972 k-points) on 16 vCPUs (Intel Xeon).", "r²SCAN single point (12 atoms, 8×8×8 k-mesh, spin-polarised): 2.3 min on 16 vCPUs (Intel Xeon).", "Together these used 2.9 vCPU-hours."]}}